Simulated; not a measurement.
{"formula": "AgMgVO4", "space_group": "Pnma", "property": "point defect", "of": {"defect": "Si on V's site"}, "method": {"name": "HSE06 supercell at one k-point, with the atoms held where r²SCAN left them after a search in PBEsol, and corrected for its size", "program": "VASP 6.6.1, with our DFT code for the band gap and the permittivities, and pydefect 0.10.1 for the correction", "known_error": "Only two deep acceptors' levels were checked, which were 0.06 and 0.13 eV deeper than measured; it binds localised holes less deeply than our study in r²SCAN, by up to 2 eV in the widest gaps."}, "notes": ["Charges from +1 to −1 were calculated, in a supercell of 112 atoms whose images lie 11.6 Å apart. There, at one mean-value k-point, away from Γ, VASP relaxed nine defect structures with PBEsol, and then, with r²SCAN, the best at each charge that the defect held. A relaxation stops, often at its first step in the second functional, once it is predicted to gain under 4 meV more in the first or 8 meV in the second, and that gain is counted. One that runs out of steps may have up to 50 meV left. The size correction (after Kumagai and Oba) uses a static permittivity of 13 to 30 by axis.", "Only the nearest neighbours are listed, so longer bonds may be left out.", "In such a compound of V, HSE06's gap may be too wide as well as too narrow, and the levels' depths err with it.", "The remaining notes are on the crystal's structure and ground state.", "r²SCAN puts Cu's and Ag's filled d levels too high, so such a compound's gap is typically 0.8 to 1.5 eV too narrow, and can close."], "caution": "Some of these results are doubtful; see the notes after them.", "structure": {"cell": {"a": 9.408, "b": 6.705, "c": 5.315}, "sites": [["Ag", "4c", 0.1507, 0.25, 0.4973], ["Mg", "4a", 0, 0, 0], ["V", "4c", 0.3218, 0.25, 0.023], ["O", "4c", 0.1348, 0.25, 0.0584], ["O", "4c", 0.3841, 0.25, 0.7141], ["O", "8d", 0.1144, 0.5516, 0.6833]], "relaxed_in": "r²SCAN", "starting_structure": "a calculated one from the Materials Project"}, "values": {"host_band_gap_eV": 3.82, "stable_charges": [0, -1], "further_charges_may_be_stable": true, "transition_levels": [{"charges": "0/-1", "above_valence_band_eV": 0.64, "below_conduction_band_eV": 3.18}]}, "ground_state": {"method": "r²SCAN", "program": "our DFT code", "energy_above_hull_meV_per_atom": 11, "magnetic_order": "none"}, "notes_on_the_results": {"notes": ["VASP then ran HSE06 on four of the defect's structures and on the perfect cell, with the atoms held. Those are the states that were stable in r²SCAN or might become so, and the hybrid hasn't tested any other charge. The valence-band top is the perfect cell's highest level, moved by r²SCAN's step from its k-point to the true top, and the gap of 3.8 eV is HSE06's by our DFT code.", "As the Fermi level rises through the gap, the defect's charge goes from 0 to −1. (0/−1) lies 0.64 eV above the valence-band top and 3.18 eV below the conduction-band bottom. No positive state was found to be stable in the gap (but no starting structure put a second hole into the first one's distortion).", "Counting from the valence-band top, the study from r²SCAN's energies, in the same gap, has (0/−1) at 1.04 eV. That study's energy at a charge of 0 isn't plain r²SCAN's, whose self-interaction tends to spread a carrier. The trapped hole's energy is taken from its orbital, as calculated in the same structure without that carrier.", "At a charge of −1, it has 4 O at 1.63 to 1.68 Å, where V had 4 O at 1.69 to 1.77 Å. At a charge of 0, with one unpaired electron and 61% of the atoms' spin on one Ag and one O, it has 4 O at 1.62 to 1.66 Å, where V had 4 O at 1.69 to 1.77 Å.", "At a charge of +1, HSE06 leaves a force of 0.8 eV/Å, net of any in the perfect cell, on an atom of a localised state that misses being stable by 0.09 eV, so that state might gain up to some tenths of an eV by relaxing. With self-interaction taken out, the study in r²SCAN traps a hole 1.04 eV from the valence-band top, at a charge of 0. Methods can differ by half an eV or more on such a carrier, even on one structure."]}, "run_times": {"this_property": ["Our DFT code, r²SCAN single point (28 atoms, 36 k-points): 16 s on 4 vCPUs (AMD EPYC).", "Our DFT code, HSE06 single point with band energies (28 atoms, 32 k-points, bands at 3 k-points): 2.3 min on 16 vCPUs (AMD EPYC).", "Our DFT code, r²SCAN single point with band energies (28 atoms, 64 k-points, bands at 4 k-points): 22 s on 4 vCPUs (AMD EPYC).", "Our DFT code, r²SCAN DFPT Γ-point phonons, permittivity and Born charges with their ground state (28 atoms, 48 k-points, further k-points of its own for the field's response): 2.2 min on 16 vCPUs (AMD EPYC).", "pydefect, finite-size charge corrections, 20 runs: 2 to 6 s each on 4 vCPUs (AMD EPYC), summing to 63 s.", "Its runs, timed or not, include those on the perfect crystal, and the semilocal search for the defect's structures."]}}